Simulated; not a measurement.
{"formula": "Ta3S5", "space_group": "P1", "property": "surface energy and work function", "of": {"face": "(2 1 -2)", "terminations": ["2 Ta (out of 5 Ta), with 5 S at 1.73 Å beneath it as cut", "3 Ta (out of 5 Ta), with TaS5 at 0.21 Å beneath it as cut"]}, "method": {"name": "r²SCAN on a slab", "program": "dft", "known_error": "In our r²SCAN tests, work functions were 0.2 eV too low on average and up to 0.7 (37 faces of 16 crystals), and five elements' mean surface energies within 21% of measurement; compounds' are untested."}, "notes": ["Those differ slightly, which adds to the error of any difference between the runs, and can by itself fail a check.", "The surface stress is rough: in our test on one face of a metal, it went from 0.8 to 1.9 N/m with the mesh and the thickness.", "The cut shares one plane's atoms unevenly between the two sides, and a face that ends in a whole plane can have very different values.", "The cut breaks 16.4 Ta–S (2.36 to 2.54 Å) and 14.8 Ta–Ta (3.22 to 3.41 Å) bonds per nm², for the two new faces together.", "The slab's two sides differ, so its energy and stress are their means, and any pair of numbers is in the order of the terminations.", "The slab is bare and stoichiometric. A learned potential (PET-OMat) chose its cut and starting positions, from which r²SCAN relaxed it, with its middle held. A reconstruction may have been missed, and no other thickness was tried.", "The values leave out spin–orbit coupling."], "caution": "Some of these results are doubtful; see the notes after them.", "values": {"mean_surface_energy_J_per_m2": 1.36, "work_function_eV": [3.6, 5.03], "mean_tensile_surface_stress_averaged_over_directions_N_per_m": 1.0, "outer_atoms_move_out_from_slab_middle_A": [{"Ta": {"least": -0.37, "greatest": -0.2}}, {"Ta": {"least": -0.27, "greatest": -0.17}}]}, "structure": {"cell": {"a": 5.796, "b": 7.132, "c": 7.891, "alpha": 108.34, "beta": 97.19, "gamma": 105.59}, "sites": [["Ta", "1a", 0, 0, 0], ["Ta", "1a", 0.0739, 0.3143, 0.78], ["Ta", "1a", 0.1974, 0.3949, 0.3997], ["Ta", "1a", 0.4051, 0.7927, 0.7963], ["Ta", "1a", 0.5998, 0.1948, 0.1924], ["Ta", "1a", 0.8027, 0.5905, 0.5953], ["S", "1a", 0.0356, 0.6508, 0.91], ["S", "1a", 0.1034, 0.9507, 0.6907], ["S", "1a", 0.2348, 0.0425, 0.2973], ["S", "1a", 0.303, 0.3566, 0.093], ["S", "1a", 0.451, 0.4371, 0.7016], ["S", "1a", 0.5007, 0.7469, 0.4939], ["S", "1a", 0.6341, 0.8428, 0.0991], ["S", "1a", 0.7022, 0.1538, 0.8893], ["S", "1a", 0.8192, 0.2231, 0.4875], ["S", "1a", 0.9029, 0.5516, 0.2956]], "relaxed_in": "r²SCAN", "starting_structure": "a guess, made by putting other elements into another crystal's structure, and relaxing or resizing it with learned potentials", "slab": {"atoms": 80, "thickness_A": 11.3, "surface_cell": {"a": 9.19, "b": 13.96, "gamma": 89.5}}}, "ground_state": {"method": "r²SCAN", "program": "dft", "energy_above_hull_meV_per_atom": 0, "magnetic_order": "none"}, "notes_on_the_results": {"notes": ["Relaxing forms new Ta–S bonds of 2.35 Å in place of severed ones.", "It moves S atoms by up to 2.5 Å, so the values are of a face that has rearranged, and may no longer end as it was cut.", "Another cut of this face gives 1.36 J/m², as the mean of its two sides.", "The remaining notes are on the crystal's structure and ground state.", "The ground state's bands, in r²SCAN, touch or overlap only slightly, and that functional can close a real gap."]}, "run_times": {"this_property": ["The learned potential PET-OMat, first guess at the structure, which DFT may not use (16 atoms): 10 s on 4 vCPUs (Intel Xeon).", "The learned potential PET-OMat, screening and relaxations of candidate slabs, 3 runs (at most 112 atoms): from 99 s (1 face) to 6.8 min (22 faces) on 16 vCPUs (Intel Xeon), summing to 10 min.", "r²SCAN relaxation in a fixed cell, 5 runs (cell with vacuum): from 95 s (32 atoms, 35 k-points, 7 steps) to 13 min (80 atoms, 15 k-points, 19 steps) on 16 vCPUs (AMD EPYC), summing to 27 min.", "r²SCAN single point, 9 runs: from 68 s (16 atoms, 696 k-points) to 2.9 min (80 atoms, 28 k-points, cell with vacuum) on 16 vCPUs (AMD EPYC), summing to 18 min.", "r²SCAN relaxation in a fixed cell (80 atoms, 12 k-points, cell with vacuum, 12 steps): 48 min on 16 vCPUs (AMD EPYC).", "r²SCAN single point (80 atoms, 24 k-points, cell with vacuum): 9.2 min on 16 vCPUs (AMD EPYC).", "Together these used 30 vCPU-hours.", "These runs were for 6 cuts of its faces together."]}}